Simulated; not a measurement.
{"formula": "NiRuGa2", "space_group": "Fm-3m", "property": "optical response and colour of a metal", "method": {"name": "r²SCAN", "program": "dft", "known_error": "In our tests on 21 metals, its reflectance near 633 nm missed the measured one by 4 percentage points in the median, but by 19 to 28 in copper, TiN and AuAl₂, and in an earlier test by 38 in VN."}, "notes": ["The spectrum is that of independent particles, without local fields or spin–orbit coupling. The free electrons' damping isn't calculated, but taken as 0.1 eV. The transitions between bands are smeared by 0.1 eV, and their lifetimes, which would smooth peaks and dips, are left out.", "A reflectance is a flat surface's at normal incidence, and the colour is that of its mirror reflection in daylight. They and ε are means over polarisations. The film is free-standing and has that mean ε, and the sunlight is AM1.5G. The sphere is far smaller than the wavelength, and a value for a range is a mean over photon energy.", "The lowest plasmon is taken as the first energy at which ε₁ rises through zero with an ε₂ under 2, or under 5 if that zero is sharp. The strongest peak of energy loss can lie far higher. Over 8 eV ε₁ often grazes zero, so the plasmon can be many eV wide, and another zero could have counted. Its energy hasn't been tested against measurement."], "values": {"unscreened_plasma_energy_of_free_electrons_eV": 5.12, "lowest_plasmon_eV": 19.91, "interband_onset_eV": null, "reflectance_percent": {"450 nm": 43, "550 nm": 52, "633 nm": 50, "650 nm": 51}, "permittivity_at_633_nm": {"ε1": 1.4, "ε2": 18}, "interband_ε2": {"0.5 eV": 46, "0.75 eV": 29, "1 eV": 22, "1.25 eV": 19, "1.5 eV": 17, "2 eV": 17, "3 eV": 12, "5 eV": 6.7}, "colour_CIELAB": {"L*": 76, "a*": -1, "b*": 8, "C*": 8}, "sunlight_absorbed_by_an_opaque_piece_percent": 45, "daylight_through_a_10_nm_film_percent": 28, "absorption_of_a_small_sphere_in_water_um2_per_um3": {"400 to 700 nm": 17, "700 to 1350 nm": 7.2}, "mean_interband_ε2_from_800_to_2500_nm": 25}, "structure": {"cell": {"a": 5.89}, "sites": [["Ni", "4a", 0, 0, 0], ["Ru", "4b", 0.5, 0.5, 0.5], ["Ga", "8c", 0.25, 0.25, 0.25]], "relaxed_in": "r²SCAN", "starting_structure": "a calculated one from the Alexandria database"}, "ground_state": {"method": "r²SCAN", "program": "dft", "energy_above_hull_meV_per_atom": 59, "magnetic_order": "none"}, "notes_on_the_results": {"notes": ["The mean ε₁ first rises through zero at 1.56 eV, but with an ε₂ of 17 that is too damped to count as a plasmon. The lowest zero that is sharp, or has little loss, is the plasmon at 19.91 eV.", "Up to 8 eV, the mean ε₂ of the transitions between bands has local peaks of 45 at 0.5 eV and 20 at 7.0 eV. It is already over 1 at 0.3 eV, the lowest energy that is looked at, so no onset is given. A clear window, in which it stays under 1 just above the plasmon, is looked for only where the plasmon lies under 5 eV.", "Between 0.5 and 5 eV, a small sphere of it in water absorbs with its most prominent peak at 4.60 eV, where its cross-section for each volume is 43 μm² per μm³ and ε is 2.1 + 6.8i. The sphere's plasmon needs ε₁ near −3.5 and a small ε₂.", "The remaining notes are on the crystal's structure and ground state.", "Another structure of this formula, one from OQMD in space group P4/mmm, lies 50 meV per atom below the crystal."]}, "run_times": {"this_property": ["r²SCAN single point with independent-particle optics (4 atoms, 11×11×11 k-mesh, 58 bands, k·p interpolation between the k-points): 38 s on 4 vCPUs (Intel Xeon)."]}}